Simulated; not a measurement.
{"formula": "CsK2FeCl5", "space_group": "I4/mcm", "property": "refractive index and optical absorption", "method": {"name": "r²SCAN+U+rVV10 by independent particles, moved to HSE06's gap, without excitons, local fields, phonons or spin–orbit coupling", "program": "dft", "known_error": "We have no test on magnets, and in our tests on 54 other crystals with direct gaps over 1.2 eV, it missed the refractive index measured below the gap by 3% on average."}, "notes": ["In a magnet one shift for all transitions is crude, and those within an ion's own shell, which colour many such crystals, are missing.", "The onsets share the error of HSE06's gap. In our tests on 44 magnetic insulators of 3d metals, HSE06 missed the measured gap, mostly an edge of absorption, by 0.7 eV on average, and was usually too wide.", "Coordinates of k are in the reciprocal axes of the conventional cell.", "The remaining notes are on the crystal's structure and ground state.", "In our tests on five chlorides and bromides, the gap in r²SCAN with a U was up to 1.5 eV too narrow.", "r²SCAN+U+rVV10 can choose the wrong magnetic order, or give one to a crystal that really has none."], "caution": "Some of these results are doubtful; see the notes after them.", "values": {"refractive_index_at_long_wavelengths": 1.66, "electronic_permittivity": 2.75, "refractive_index_at_589_nm": 1.68, "refractive_index_at_589_nm_by_polarisation": {"across c": 1.68, "along c": 1.69}, "birefringence_at_long_wavelengths": 0.011, "birefringence_at_589_nm": 0.012, "abbe_number": 41, "onset_of_direct_absorption_at_1_per_μm_eV": 4.08, "onset_above_band_gap_eV": 0.41, "onset_of_direct_absorption_at_10_per_μm_eV": 6.16, "direct_absorption_at_589_nm_per_μm": 0, "efficiency_of_an_ideal_solar_cell_0.5_μm_thick_by_direct_absorption_percent": 0.0}, "structure": {"cell": {"a": 8.519, "c": 14.246}, "sites": [["Cs", "4a", 0, 0, 0.25], ["K", "8h", 0.1626, 0.6626, 0], ["Fe", "4b", 0, 0.5, 0.25], ["Cl", "4c", 0, 0, 0], ["Cl", "16l", 0.1452, 0.6452, 0.3558]], "relaxed_in": "r²SCAN+U+rVV10 (U = 2.5 eV on Fe)", "starting_structure": "a calculated one from the Alexandria database"}, "ground_state": {"method": "r²SCAN+U+rVV10", "program": "dft", "energy_above_hull_meV_per_atom": 21, "magnetic_order": "antiferromagnetic"}, "notes_on_the_results": {"notes": ["Every transition is moved up by 0.73 eV, which makes the least direct gap 3.69 eV, as in HSE06. That is also its band gap, to within 0.02 eV.", "The transition across r²SCAN+U+rVV10's least direct gap, at the zone-boundary point k = (0.5, 0.5, 0), is forbidden or nearly so: its Kane energy 2|p|²/m is under 0.01 eV. No transition at that point up to 3.0 eV higher has a mean Kane energy of 1 eV.", "Direct absorption that is under 1 per μm, but can still matter in a thick piece, begins at the least direct gap of 3.69 eV.", "Some polarisation reaches 1 per μm at 4.08 eV, but from 4.22 to 4.51 eV none does, and only at 4.89 eV do they all. By axis, it is first reached at 4.08 eV across c and 4.78 eV along c. In between, the strongest absorption falls back to 0.00 per μm, at 4.29 eV.", "Up to 11 eV, the mean ε₂, smoothed by 0.1 eV, has 5 peaks, of which the lowest in energy and the most prominent are 0.20 at 4.1 eV, 1.0 at 6.3 eV, 2.1 at 8.2 eV and 4.3 at 9.3 eV.", "A weaker band lies below the main absorption, and the onset at 1 per μm may be either's."]}, "run_times": {"this_property": ["HSE06 single point with band energies (18 atoms, 16 k-points, bands at 2 k-points, spin-polarised): 80 s on 16 vCPUs (Intel Xeon).", "r²SCAN+U+rVV10 single point with independent-particle optics (18 atoms, 75 k-points, 180 bands, k·p interpolation between the k-points, spin-polarised): 69 s on 16 vCPUs (Intel Xeon).", "r²SCAN+U+rVV10 single point with independent-particle optics (18 atoms, 75 k-points, 1 k-point for the optics, 49 empty bands, spin-polarised): 69 s on 16 vCPUs (Intel Xeon).", "Together these used 58 vCPU-minutes."]}}